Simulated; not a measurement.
{"formula": "Mg4PdGa3", "space_group": "Pmm2", "property": "optical response and colour of a metal", "method": {"name": "r²SCAN", "program": "dft", "known_error": "In our tests on 21 metals, its reflectance near 633 nm missed the measured one by 4 percentage points in the median, but by 19 to 28 in copper, TiN and AuAl₂, and in an earlier test by 38 in VN."}, "notes": ["The spectrum is that of independent particles, without local fields or spin–orbit coupling. The free electrons' damping isn't calculated, but taken as 0.1 eV. The transitions between bands are smeared by 0.1 eV, and their lifetimes, which would smooth peaks and dips, are left out.", "A reflectance is a flat surface's at normal incidence, and the colour is that of its mirror reflection in daylight. They and ε are means over polarisations. The film is free-standing and has that mean ε, and the sunlight is AM1.5G. The sphere is far smaller than the wavelength, and a value for a range is a mean over photon energy.", "The lowest plasmon is taken as the first energy at which ε₁ rises through zero with an ε₂ under 2, or under 5 if that zero is sharp. The strongest peak of energy loss can lie far higher. Over 8 eV ε₁ often grazes zero, so the plasmon can be many eV wide, and another zero could have counted. Its energy hasn't been tested against measurement."], "values": {"unscreened_plasma_energy_of_free_electrons_eV": 5.98, "least_unscreened_plasma_energy_over_polarisations_eV": 3.63, "polarisation_of_plasmon_and_onset": "along a", "lowest_plasmon_eV": 12.92, "interband_onset_eV": null, "reflectance_percent": {"450 nm": 69, "550 nm": 71, "633 nm": 75, "650 nm": 75}, "permittivity_at_633_nm": {"ε1": -17, "ε2": 32}, "interband_ε2": {"0.5 eV": 79, "0.75 eV": 52, "1 eV": 39, "1.25 eV": 32, "1.5 eV": 28, "2 eV": 29, "3 eV": 13, "5 eV": 3.6}, "plasmonic_quality_−ε1/ε2_at_633_nm": 0.54, "colour_CIELAB": {"L*": 88, "a*": 2, "b*": 2, "C*": 3}, "sunlight_absorbed_by_an_opaque_piece_percent": 26, "daylight_through_a_10_nm_film_percent": 16, "width_of_hyperbolic_range_eV": 0.0, "absorption_of_a_small_sphere_in_water_um2_per_um3": {"400 to 700 nm": 11, "700 to 1350 nm": 2.7}, "mean_interband_ε2_from_800_to_2500_nm": 43}, "structure": {"cell": {"a": 3.265, "b": 4.308, "c": 10.356}, "sites": [["Mg", "1a", 0, 0, 0], ["Mg", "1b", 0, 0.5, 0.3386], ["Mg", "1c", 0.5, 0, 0.5233], ["Mg", "1d", 0.5, 0.5, 0.8274], ["Pd", "1a", 0, 0, 0.7396], ["Ga", "1b", 0, 0.5, 0.6043], ["Ga", "1c", 0.5, 0, 0.247], ["Ga", "1d", 0.5, 0.5, 0.1011]], "relaxed_in": "r²SCAN", "starting_structure": "a calculated one from the Alexandria database"}, "ground_state": {"method": "r²SCAN", "program": "dft", "energy_above_hull_meV_per_atom": 30, "magnetic_order": "none"}, "notes_on_the_results": {"notes": ["The free electrons' plasma energy is 5.98 eV (7.4 along a, 6.3 along b and 3.6 along c). The plasmon is given for light polarised along a, where the crystal conducts best. With the transitions between bands, the lowest plasmon lies at 12.92 eV, where that polarisation's ε₁ rises through zero and ε₂, with the free electrons' part, is 0.52.", "For light polarised along a, the ε₂ of the transitions between bands is already over 1 at 0.3 eV, the lowest energy that is looked at, so no onset is given. A clear window, in which it stays under 1 just above the plasmon, is looked for only where the plasmon lies under 5 eV.", "At 633 nm, depending on the polarisation, it reflects 81% along a, 73% along b and 71% along c, a contrast of 10 points.", "The absorption of a small sphere of it in water has no strong, clear peak between 0.5 and 5 eV, but rises to 101 μm² per μm³ by 5 eV. The sphere's plasmon needs ε₁ near −3.5 and a small ε₂.", "From 0.62 eV to 1.83 eV, ε₁ is negative for one polarisation and positive for another. But to count as hyperbolic it has to be larger in size than ε₂ in both, and no such range is 0.05 eV wide. Within that stretch it comes nearest at 0.80 eV, where ε is −111 + 75i along a, −54 + 47i along b and 20 + 47i along c."]}, "run_times": {"this_property": ["r²SCAN single point with independent-particle optics (8 atoms, 378 k-points, 189-point k-mesh for the optics, 99 bands, k·p interpolation between the k-points): 91 s on 4 vCPUs (AMD EPYC)."]}}